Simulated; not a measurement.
{"formula": "CsK2Mo3F12", "space_group": "R-3m", "property": "Bader charges", "method": {"name": "r²SCAN+U (U = 2.7 eV on Mo), with Bader's analysis of the density", "program": "our DFT code", "known_error": "In our tests on over 100 crystals, our DFT code's and VASP's mean charges of an element differed by 0.01 e in the median, and by about 0.3 e at most, in perchlorates, where our DFT code's match a calculation with all the electrons."}, "notes": ["A Bader charge is not an oxidation state: in a salt it's usually smaller, and in an alloy it also counts how the atoms share the space.", "Our own script averages the atoms' charges, and gives any maximum of the density on a bond between two like atoms of a non-metal or metalloid to those atoms.", "The remaining notes are on the crystal's structure and ground state.", "The gap in r²SCAN+U may be too narrow, but a U on Mo or W can also open a gap in a crystal that is really a metal.", "r²SCAN+U can choose the wrong magnetic order, or give one to a crystal that really has none."], "caution": "The crystal's structure or ground state is in some doubt; see the notes after the results.", "structure": {"cell": {"a": 7.812, "c": 19.211}, "sites": [["Cs", "3a", 0, 0, 0], ["K", "6c", 0, 0, 0.3622], ["Mo", "9d", 0.5, 0, 0.5], ["F", "18h", 0.1293, 0.8707, 0.1446], ["F", "18h", 0.1342, 0.8658, 0.7305]], "relaxed_in": "r²SCAN+U (U = 2.7 eV on Mo)", "starting_structure": "a calculated one from the Alexandria database"}, "values": {"mean_charges_e": {"Cs": 0.93, "K": 0.93, "Mo": 2.18, "F": -0.78}, "mean_basin_volumes_Å3": {"Cs": 32.0, "K": 22.8, "Mo": 12.9, "F": 16.6}}, "ground_state": {"method": "r²SCAN+U", "program": "our DFT code", "energy_above_hull_meV_per_atom": 43, "magnetic_order": "ferrimagnetic", "kind_of_order_is_decided_in_this_method": false}, "notes_on_the_results": {"notes": ["The basins leave out 7% of the cell, where the density is under 0.001 electrons per bohr³.", "The remaining notes are on the crystal's structure and ground state.", "The magnetic order is undecided, since the lowest states are too close to rank with confidence.", "The gap depends on the order: in r²SCAN+U and on the same k-points, another state, with opposed spins and no net moment, has a gap that is 0.28 eV wider."]}, "run_times": {"this_property": ["Our DFT code, r²SCAN+U single point with Bader charges (18 atoms, 128 k-points, spin-polarised): 49 s on 16 vCPUs (Intel Xeon)."]}}